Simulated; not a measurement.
{"formula": "Mg8PtAu2", "space_group": "C2/m", "property": "optical response and colour of a metal", "method": {"name": "r²SCAN", "program": "dft", "known_error": "In our tests on 21 metals, its reflectance near 633 nm missed the measured one by 4 percentage points in the median, but by 19 to 28 in copper, TiN and AuAl₂, and in an earlier test by 38 in VN."}, "notes": ["The spectrum is that of independent particles, without local fields or spin–orbit coupling. The free electrons' damping isn't calculated, but taken as 0.1 eV. The transitions between bands are smeared by 0.1 eV, and their lifetimes, which would smooth peaks and dips, are left out.", "A reflectance is a flat surface's at normal incidence, and the colour is that of its mirror reflection in daylight. They and ε are means over polarisations. The film is free-standing and has that mean ε, and the sunlight is AM1.5G. The sphere is far smaller than the wavelength, and a value for a range is a mean over photon energy. The dip is the lowest clear local minimum from 390 to 750 nm, and its place is only rough.", "The lowest plasmon is taken as the first energy at which ε₁ rises through zero with an ε₂ under 2, or under 5 if that zero is sharp. The strongest peak of energy loss can lie far higher. Over 8 eV ε₁ often grazes zero, so the plasmon can be many eV wide, and another zero could have counted. Its energy hasn't been tested against measurement."], "structure": {"cell": {"a": 15.325, "b": 4.571, "c": 6.531, "beta": 112.76}, "sites": [["Mg", "4i", 0.1026, 0, 0.4351], ["Mg", "4i", 0.163, 0, 0.9348], ["Mg", "4i", 0.3107, 0, 0.7329], ["Mg", "4i", 0.4785, 0, 0.2158], ["Pt", "2a", 0, 0, 0], ["Au", "4i", 0.3208, 0, 0.3216]], "relaxed_in": "r²SCAN", "starting_structure": "a calculated one from the Alexandria database"}, "values": {"unscreened_plasma_energy_of_free_electrons_eV": 6.17, "least_unscreened_plasma_energy_over_polarisations_eV": 5.41, "polarisation_of_plasmon_and_onset": "in the direction in which the crystal conducts best", "lowest_plasmon_eV": 10.27, "interband_onset_eV": null, "reflectance_percent": {"450 nm": 73, "550 nm": 75, "633 nm": 69, "650 nm": 68}, "permittivity_at_633_nm": {"ε1": -13, "ε2": 19}, "dip_in_reflectance": {"wavelength_nm": 660, "reflectance_percent": 68}, "interband_ε2": {"0.5 eV": 86, "0.75 eV": 42, "1 eV": 31, "1.25 eV": 24, "1.5 eV": 17, "2 eV": 19, "3 eV": 6.1, "5 eV": 2.6}, "plasmonic_quality_−ε1/ε2_at_633_nm": 0.69, "colour_CIELAB": {"L*": 89, "a*": -4, "b*": 0, "C*": 4}, "sunlight_absorbed_by_an_opaque_piece_percent": 23, "daylight_through_a_10_nm_film_percent": 23, "width_of_hyperbolic_range_eV": 0.0, "absorption_of_a_small_sphere_in_water_um2_per_um3": {"400 to 700 nm": 17, "700 to 1350 nm": 3.5}, "mean_interband_ε2_from_800_to_2500_nm": 35}, "ground_state": {"method": "r²SCAN", "program": "dft", "energy_above_hull_meV_per_atom": 26, "magnetic_order": "none"}, "notes_on_the_results": {"notes": ["The free electrons' plasma energy is 6.17 eV (6.6 at 8° from c, 6.4 along b and 5.4 nearly perpendicular to the bc plane). The plasmon is given for light polarised in the direction in which the crystal conducts best. With the transitions between bands, the lowest plasmon lies at 10.27 eV, where that polarisation's ε₁ rises through zero and ε₂, with the free electrons' part, is 1.2.", "For light polarised in the direction in which the crystal conducts best, the ε₂ of the transitions between bands is already over 1 at 0.3 eV, the lowest energy that is looked at, so no onset is given. A clear window, in which it stays under 1 just above the plasmon, is looked for only where the plasmon lies under 5 eV.", "At 633 nm, by axis, ε is −21 + 18i at 6° from a, −11 + 16i along b and −7.7 + 23i nearly perpendicular to the ab plane. Depending on the polarisation, the reflectance runs from 64 to 77%, a contrast of 14 points by the unrounded values.", "Between 0.5 and 5 eV, a small sphere of it in water absorbs with its most prominent peak at 4.86 eV, where its cross-section for each volume is 188 μm² per μm³ and ε is −3.1 + 2.6i for the polarisation that absorbs most. The sphere's plasmon needs ε₁ near −3.5 and a small ε₂."]}, "run_times": {"this_property": ["r²SCAN single point with independent-particle optics (11 atoms, 320 k-points, 80-point k-mesh for the optics, 137 bands, k·p interpolation between the k-points): 20 s on 16 vCPUs (AMD EPYC)."]}}